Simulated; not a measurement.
{"material": "W₂B on diamond(001)", "family": "contacts to diamond", "design": {"semiconductor": "diamond", "face": "(001)", "contact": "W2B", "termination": null}, "name": "W₂B on diamond(001)", "semiconductor": "diamond", "semiconductor_face": "(001)", "contact": "W2B", "contact_structure": "relaxed from COD 1511333", "contact_space_group": "I4/mcm", "spin": "none, so any magnetic order is left out", "terminating_element": null, "segregated_element": null, "method": "Periodic cells of alternating semiconductor and contact, each with two interfaces and its own orientation of the contact, which takes the strain. The learned potential PET-MAD chose each cell's endings and arrangement. Our DFT code then relaxed all but the semiconductor's middle in r²SCAN (PAW, 480 eV). A barrier joins r²SCAN's Fermi level to the bulk's HSE06 band edges through the electrostatic potential in that middle, with spin–orbit coupling in the valence edge. It and the interface energy are means of the cell's two interfaces. The interface energy is against the bulk semiconductor and the strained contact, whose strain energy is the learned potential's, at the chemical potentials given, which are in the middle of any range that is left free, and against the pure element for any added atoms. That with no reservoir has each cell at the potentials that favour it least, of those that the two crystals allow. A relaxation has settled once its forces are under 0.12 eV/Å and the next step promises under 0.03 eV, or once they are under 0.35 eV/Å and two steps have gained under 0.03 eV.", "check_against_measurements": {"summary": "This method failed its comparison with measurements on such contacts. Against published hole barriers of 38 contacts on bare or terminated diamond, it was 0.62 eV off (root mean square), and 0.31 eV too high on average. The difference between two contacts or terminations was 0.66 eV off, which ties with the 0.67 eV of predicting none. Compounds and interface energies are unchecked. That comparison came before terminated faces were made to keep their order, and a rerun of most of those cases was no better. The calculated gap is 5.30 eV, against a measured 5.47 (as quoted by Baumann and Nemanich, Journal of Applied Physics 83, 2072, 1998). So these values are this method's, and aren't known to be a real contact's.", "properties": {}}, "notes": ["with one cell, the barrier is that of the arrangement found, and another search could give a different one", "every interface is clean and at 0 K; the search lets the outer 3 to 4 Å of each crystal mix, which for a reactive metal can take up most or all of the contact, as that may be only 11 Å thick", "the search is short and can miss the lowest arrangement, and the barriers have no image lowering or band bending", "the k-mesh is shifted to leave out the zone's centre, so states at a band's very edge aren't sampled; a negative barrier means that the Fermi level lies in the band, and its size is rough", "VASP supplied the band edges' small steps from the k-mesh to the true extrema, and the spin–orbit shift"], "electron_barrier_eV": 4.14, "hole_barrier_eV": 1.15, "hse06_band_gap_eV": 5.3, "interface_energy_J_per_m2": 3.93, "interface_energy_with_no_reservoir_J_per_m2": 3.93, "values_are": "means over the cells", "cells_without_a_result": 0, "barrier_standard_error_eV": 0.14, "barrier_standard_error_is": "from the 0.14 eV by which such a contact's cells usually scatter", "chemical_potentials_against_the_elements_eV": {"C": 0.0, "W": -0.2, "B": -0.4}, "cells": [{"contact_face": "(001)", "contact_strains_percent": [1.3, 1.3], "area_angstrom2": 31.7, "formula": "C100B10W20", "electron_barrier_eV": 4.14, "hole_barrier_eV": 1.15, "interface_energy_J_per_m2": 3.93, "k_mesh": [6, 6, 1], "largest_force_eV_per_angstrom": 0.257, "relaxation_settled": true, "thickest_mixed_layer_angstrom": 0.0, "contact_atoms": 30, "contact_atoms_over_3.6_angstrom_from_the_semiconductors": 16, "structure_from_the_learned_potential": {"lattice_angstrom": [[2.518, 5.035, 0.0], [-5.035, 2.518, 0.0], [-0.007, 1.25, 29.996]], "species": ["B", "B", "W", "W", "W", "W", "B", "C", "C", "C", "C", "C", "C", "C", "C", "C", "C", "C", "C", "C", "C", "C", "C", "C", "C", "C", "C", "C", "C", "C", "C", "C", "C", "C", "C", "C", "C", "C", "C", "C", "C", "C", "C", "C", "C", "C", "C", "C", "C", "C", "C", "C", "C", "C", "C", "C", "C", "C", "C", "C", "C", "C", "C", "C", "C", "C", "C", "C", "C", "C", "C", "C", "C", "C", "C", "C", "C", "C", "C", "C", "C", "C", "C", "C", "C", "C", "C", "C", "C", "C", "C", "C", "C", "C", "C", "C", "C", "C", "C", "C", "C", "C", "C", "C", "C", "C", "C", "B", "W", "W", "W", "W", "B", "B", "W", "W", "W", "W", "B", "B", "W", "W", "W", "W", "B", "B", "W", "W", "W", "W"], "cartesian_positions_angstrom": [[-2.516, 7.557, -11.16], [-1.257, 3.783, -10.805], [-1.273, 6.0, -9.836], [-1.248, 1.566, -9.836], [0.979, 3.825, -9.822], [-3.493, 3.739, -9.822], [-1.258, 3.784, -9.011], [1.256, 5.015, -8.045], [-3.772, 2.549, -8.035], [-3.775, 5.041, -8.003], [-1.268, 5.032, -7.952], [-1.254, 2.532, -7.95], [-0.006, 0.001, -7.18], [0.013, 5.052, -7.141], [0.009, 2.51, -7.124], [-2.525, 2.513, -7.137], [-2.527, 5.043, -7.123], [-2.517, 6.298, -6.241], [0.015, 3.781, -6.218], [-0.002, 1.255, -6.23], [-2.525, 3.774, -6.224], [-0.009, 6.302, -6.228], [1.273, 3.78, -5.329], [-1.262, 3.773, -5.336], [-1.264, 1.26, -5.344], [-1.27, 6.295, -5.344], [-3.778, 3.77, -5.341], [-3.775, 5.034, -4.445], [-3.779, 2.515, -4.444], [-1.267, 5.032, -4.457], [-1.26, 2.513, -4.451], [1.256, 5.042, -4.446], [0.0, 5.036, -3.561], [-2.518, 2.518, -3.561], [-2.518, 5.036, -3.561], [0.0, 0.0, -3.561], [0.0, 2.518, -3.561], [0.0, 6.294, -2.67], [-2.518, 3.777, -2.67], [-2.518, 6.294, -2.67], [0.0, 1.259, -2.67], [0.0, 3.777, -2.67], [1.259, 3.777, -1.78], [-1.259, 1.259, -1.78], [-1.259, 3.777, -1.78], [-1.259, 6.294, -1.78], [-3.777, 3.777, -1.78], [1.259, 5.036, -0.89], [-1.259, 2.518, -0.89], [-1.259, 5.036, -0.89], [-3.777, 2.518, -0.89], [1.259, 2.518, -0.89], [-2.518, 5.036, 0.0], [0.0, 0.0, 0.0], [0.0, 2.518, 0.0], [0.0, 5.036, 0.0], [-2.518, 2.518, 0.0], [-2.518, 6.294, 0.89], [0.0, 1.259, 0.89], [0.0, 3.777, 0.89], [-2.518, 1.259, 0.89], [-2.518, 3.777, 0.89], [-1.259, 3.777, 1.78], [-1.259, 6.294, 1.78], [-3.777, 3.777, 1.78], [1.259, 3.777, 1.78], [-1.259, 1.259, 1.78], [-1.259, 5.036, 2.67], [-3.777, 2.518, 2.67], [1.259, 2.518, 2.67], [1.259, 5.036, 2.67], [-1.259, 2.518, 2.67], [0.0, 2.518, 3.561], [0.0, 5.036, 3.561], [-2.518, 2.518, 3.561], [-2.518, 5.036, 3.561], [0.0, 0.0, 3.561], [0.0, 1.258, 4.445], [-2.518, 1.259, 4.449], [-2.518, 6.296, 4.449], [-0.004, 3.777, 4.447], [-2.521, 3.776, 4.452], [-3.78, 3.769, 5.338], [-1.261, 6.294, 5.339], [1.255, 3.779, 5.335], [-1.258, 1.268, 5.338], [-1.259, 3.778, 5.34], [-3.785, 5.031, 6.218], [-1.265, 5.035, 6.228], [-3.777, 2.513, 6.232], [1.254, 5.045, 6.229], [-1.25, 2.523, 6.238], [-2.539, 5.034, 7.105], [-2.513, 2.516, 7.112], [0.004, 5.038, 7.109], [0.009, 2.512, 7.125], [-0.004, 0.006, 7.117], [-2.53, 6.302, 8.013], [0.012, 3.772, 8.017], [-2.527, 3.769, 8.023], [-2.516, 1.267, 8.025], [-0.001, 1.259, 8.074], [-1.272, 6.282, 8.837], [-1.254, 3.777, 8.837], [1.26, 3.77, 8.897], [-1.269, 1.223, 8.924], [-3.771, 3.81, 8.926], [-1.262, 5.031, 9.896], [0.972, 5.074, 10.712], [-3.494, 4.989, 10.714], [-1.251, 2.814, 10.725], [-3.797, 2.21, 10.726], [-1.263, 5.031, 11.696], [-0.004, 1.253, 12.046], [-2.486, 6.66, 13.077], [-0.042, 3.4, 13.077], [-2.884, 3.807, 13.096], [-2.158, 1.216, 13.095], [-0.004, 1.253, 14.071], [-1.262, 5.03, 14.452], [-1.224, 2.882, 15.442], [-3.822, 2.143, 15.443], [0.884, 5.065, 15.443], [-3.409, 4.996, 15.444], [-1.262, 5.029, 16.432], [-0.004, 1.253, 16.814], [-2.486, 6.66, 17.806], [-0.042, 3.4, 17.808], [-2.882, 3.809, 17.789], [-2.16, 1.217, 17.788]]}, "structure_relaxed_in_r2scan": {"lattice_angstrom": [[2.518, 5.035, 0.0], [-5.035, 2.518, 0.0], [-0.002, 1.248, 30.022]], "species": ["B", "B", "W", "W", "W", "W", "B", "C", "C", "C", "C", "C", "C", "C", "C", "C", "C", "C", "C", "C", "C", "C", "C", "C", "C", "C", "C", "C", "C", "C", "C", "C", "C", "C", "C", "C", "C", "C", "C", "C", "C", "C", "C", "C", "C", "C", "C", "C", "C", "C", "C", "C", "C", "C", "C", "C", "C", "C", "C", "C", "C", "C", "C", "C", "C", "C", "C", "C", "C", "C", "C", "C", "C", "C", "C", "C", "C", "C", "C", "C", "C", "C", "C", "C", "C", "C", "C", "C", "C", "C", "C", "C", "C", "C", "C", "C", "C", "C", "C", "C", "C", "C", "C", "C", "C", "C", "C", "B", "W", "W", "W", "W", "B", "B", "W", "W", "W", "W", "B", "B", "W", "W", "W", "W", "B", "B", "W", "W", "W", "W"], "cartesian_positions_angstrom": [[-2.517, 7.563, -11.141], [-1.258, 3.786, -10.885], [-1.252, 5.953, -9.852], [-1.265, 1.619, -9.854], [0.951, 3.867, -9.854], [-3.467, 3.705, -9.852], [-1.258, 3.785, -9.044], [1.251, 5.028, -8.036], [-3.763, 2.541, -8.035], [-3.776, 5.043, -8.02], [-1.264, 5.012, -7.942], [-1.255, 2.558, -7.943], [0.002, 0.014, -7.19], [0.013, 5.06, -7.138], [0.013, 2.535, -7.137], [-2.528, 2.523, -7.134], [-2.531, 5.048, -7.135], [-2.519, 6.31, -6.239], [0.018, 3.795, -6.22], [0.001, 1.272, -6.239], [-2.539, 3.788, -6.219], [0.002, 6.309, -6.221], [1.265, 3.783, -5.341], [-1.26, 3.784, -5.347], [-1.256, 1.264, -5.341], [-1.261, 6.299, -5.347], [-3.784, 3.78, -5.338], [-3.776, 5.042, -4.446], [-3.779, 2.521, -4.45], [-1.26, 5.041, -4.451], [-1.258, 2.528, -4.451], [1.261, 5.039, -4.449], [0.0, 5.036, -3.561], [-2.518, 2.518, -3.561], [-2.518, 5.036, -3.561], [0.0, 0.0, -3.561], [0.0, 2.518, -3.561], [0.0, 6.294, -2.67], [-2.518, 3.777, -2.67], [-2.518, 6.294, -2.67], [0.0, 1.259, -2.67], [0.0, 3.777, -2.67], [1.259, 3.777, -1.78], [-1.259, 1.259, -1.78], [-1.259, 3.777, -1.78], [-1.259, 6.294, -1.78], [-3.777, 3.777, -1.78], [1.259, 5.036, -0.89], [-1.259, 2.518, -0.89], [-1.259, 5.036, -0.89], [-3.777, 2.518, -0.89], [1.259, 2.518, -0.89], [-2.518, 5.036, 0.0], [0.0, 0.0, 0.0], [0.0, 2.518, 0.0], [0.0, 5.036, 0.0], [-2.518, 2.518, 0.0], [-2.518, 6.294, 0.89], [0.0, 1.259, 0.89], [0.0, 3.777, 0.89], [-2.518, 1.259, 0.89], [-2.518, 3.777, 0.89], [-1.259, 3.777, 1.78], [-1.259, 6.294, 1.78], [-3.777, 3.777, 1.78], [1.259, 3.777, 1.78], [-1.259, 1.259, 1.78], [-1.259, 5.036, 2.67], [-3.777, 2.518, 2.67], [1.259, 2.518, 2.67], [1.259, 5.036, 2.67], [-1.259, 2.518, 2.67], [0.0, 2.518, 3.561], [0.0, 5.036, 3.561], [-2.518, 2.518, 3.561], [-2.518, 5.036, 3.561], [0.0, 0.0, 3.561], [0.002, 1.259, 4.449], [-2.522, 1.26, 4.453], [-2.524, 6.293, 4.452], [-0.0, 3.778, 4.448], [-2.516, 3.776, 4.453], [-3.778, 3.775, 5.34], [-1.266, 6.296, 5.343], [1.253, 3.778, 5.342], [-1.257, 1.262, 5.336], [-1.254, 3.773, 5.342], [-3.78, 5.032, 6.231], [-1.257, 5.034, 6.232], [-3.778, 2.52, 6.24], [1.259, 5.042, 6.231], [-1.258, 2.514, 6.238], [-2.532, 5.028, 7.107], [-2.516, 2.517, 7.117], [0.015, 5.04, 7.112], [0.002, 2.516, 7.126], [-0.005, 0.004, 7.127], [-2.534, 6.291, 8.02], [0.014, 3.778, 8.025], [-2.532, 3.768, 8.028], [-2.51, 1.268, 8.029], [-0.0, 1.261, 8.079], [-1.269, 6.261, 8.831], [-1.255, 3.807, 8.83], [1.26, 3.776, 8.91], [-1.269, 1.242, 8.924], [-3.769, 3.793, 8.925], [-1.26, 5.034, 9.932], [0.949, 5.116, 10.742], [-3.47, 4.954, 10.742], [-1.266, 2.867, 10.741], [-3.771, 2.166, 10.742], [-1.26, 5.034, 11.773], [-0.002, 1.258, 12.029], [-2.473, 6.688, 13.084], [-0.048, 3.381, 13.084], [-2.913, 3.828, 13.117], [-2.127, 1.205, 13.117], [-0.002, 1.258, 14.198], [-1.26, 5.034, 14.388], [-1.215, 2.93, 15.455], [-3.824, 2.102, 15.455], [0.853, 5.077, 15.455], [-3.374, 4.991, 15.455], [-1.261, 5.034, 16.522], [-0.002, 1.258, 16.712], [-2.473, 6.687, 17.827], [-0.048, 3.381, 17.827], [-2.912, 3.828, 17.793], [-2.127, 1.204, 17.793]]}}], "run_times": ["structure search with the learned potential PET-MAD, 2 runs (130 to 167 atoms): 793 to 1,131 s each on 16 vCPUs (AMD EPYC, Intel Xeon).", "r²SCAN relaxation in our DFT code (130 atoms): 165 s on 16 vCPUs (AMD EPYC).", "r²SCAN single point in our DFT code (130 atoms): 231 s on 16 vCPUs (AMD EPYC)."]}